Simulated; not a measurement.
{"formula": "Sr2Au7Ga", "space_group": "P-4m2", "property": "relaxed structure and formation energy", "method": {"name": "r²SCAN", "program": "dft", "known_error": "On alloys and other crystals with few anions or none in our tests, it missed measured formation enthalpies by 0.05 eV per atom and volumes by 1.5% on average. Its competing phases and elements may have used any of our builds. Put on one zero, their energies agreed within 0.13 meV per atom in nine of ten, but about one magnetic run in fifty ended in another state."}, "notes": ["A learned potential took the relaxation's first steps, and DFT finished it. No distortion of lower symmetry was looked for, except any that an order of spins or orbitals brings, so the crystal may be unstable against one.", "The values with spin–orbit coupling rest on a further run, with no atom moved. All the others leave it out.", "The hull is built from a list of measured and predicted phases of these elements, in the same method. Most of those were relaxed by a learned potential and then loosely by DFT, which in a few left the potential's cell as it was.", "In our tests the cohesive energies of 22 transition metals missed by 0.4 eV per atom on average, and a compound carries its elements' errors in proportion.", "The states at the Fermi level are averaged over about 0.1 eV.", "A label such as Au1 counts that element's sites, in the structure's order.", "The formation energy is relative to fcc Sr (ferromagnetic in r²SCAN, unlike the real metal; the moments lower that metal by about 8 meV per Sr atom), fcc Au and α-Ga.", "Our list of phases has no other structure of this formula, so none was compared."], "values": {"formation_energy_eV_per_atom": -0.507, "energy_above_hull_meV_per_atom": 73, "cohesive_energy_eV_per_atom": 3.55, "band_gap_eV": 0.0, "states_at_fermi_level_per_eV_per_atom": 0.38, "unenhanced_sommerfeld_coefficient_mJ_per_K2_per_mol_of_atoms": 0.91, "density_g_per_cm3": 12.03, "volume_Å3_per_atom": 22.42, "magnetic_order": "none", "formation_energy_with_spin_orbit_eV_per_atom": -0.508, "band_gap_with_spin_orbit_eV": 0.0, "states_at_fermi_level_with_spin_orbit_per_eV_per_atom": 0.4, "dimensions_of_bonding": 3, "is_polar": false, "nearest_neighbours_Å": {"Au–Au": 2.68, "Au–Ga": 2.74, "Sr–Au": 3.24}, "neighbours": {"Sr": "14 Au (8 at 3.24 to 3.32 and 6 at 3.75 to 3.82 Å) and 2 Ga at 3.82 Å", "Au1 and Au2": "8 Au at 2.81 to 2.99 Å and 4 Sr at 3.75 Å", "Au3": "4 Au at 2.74 Å, 4 Ga at 2.99 Å and 4 Sr at 3.82 Å", "Au4": "3 Au (1 at 2.68 and 2 at 2.74 Å), 2 Ga at 2.74 Å and 4 Sr at 3.32 Å", "Au5": "5 Au (1 at 2.68 and 4 at 2.81 Å) and 4 Sr at 3.24 Å", "Ga": "8 Au (4 at 2.74 and 4 at 2.99 Å) and 4 Sr at 3.82 Å"}, "lowest_mixture_of_other_formulas": [{"formula": "SrAu5", "space_group": "P6/mmm", "share_of_atoms": 0.467, "formation_energy_eV_per_atom": -0.482, "structure_is_from": "the Materials Project"}, {"formula": "Sr2Au6Ga3", "space_group": "R-3c", "share_of_atoms": 0.367, "formation_energy_eV_per_atom": -0.605, "structure_is_from": "the Materials Project"}, {"formula": "SrAu2", "space_group": "Imma", "share_of_atoms": 0.167, "formation_energy_eV_per_atom": -0.793, "structure_is_from": "the Materials Project"}], "energy_above_that_mixture_meV_per_atom": 73}, "structure": {"cell": {"a": 4.226, "c": 12.554}, "sites": [["Sr", "2g", 0, 0.5, 0.2464], ["Au", "1a", 0, 0, 0], ["Au", "1b", 0.5, 0.5, 0], ["Au", "1c", 0.5, 0.5, 0.5], ["Au", "2g", 0, 0.5, 0.639], ["Au", "2g", 0, 0.5, 0.8526], ["Ga", "1d", 0, 0, 0.5]], "relaxed_in": "r²SCAN", "before_relaxation": {"source": "a calculated one from the Alexandria database", "space_group": "P-4m2", "cell": {"a": 4.349, "c": 12.37}, "sites": [["Sr", "2g", 0, 0.5, 0.2439], ["Au", "1a", 0, 0, 0], ["Au", "1b", 0.5, 0.5, 0], ["Au", "1c", 0.5, 0.5, 0.5], ["Au", "2g", 0, 0.5, 0.6369], ["Au", "2g", 0, 0.5, 0.8543], ["Ga", "1d", 0, 0, 0.5]]}}, "notes_on_the_results": {"notes": ["No lower state came from starting with parallel spins."]}, "run_times": {"relaxation_and_ground_state": ["The learned potential PET-MAD, first guess at the structure, which DFT may not use (10 atoms): 9 s on 4 vCPUs (AMD EPYC).", "r²SCAN single point, 5 runs (10 atoms): from 12 s (144 k-points, light settings) to 40 s (50 k-points, spin-polarised) on 4 vCPUs (Intel Xeon), summing to 2.2 min.", "r²SCAN relaxation, 2 runs (10 atoms): 9 s (243 k-points, 5 steps) and 29 s (392 k-points, 6 steps) on 16 vCPUs (AMD EPYC).", "r²SCAN single point with band energies (10 atoms, 196 k-points, bands at 121 k-points): 20 s on 16 vCPUs (Intel Xeon).", "r²SCAN single point with density of states (10 atoms, 147 k-points, 1,176-point k-mesh for the density of states): 21 s on 16 vCPUs (Intel Xeon).", "r²SCAN+SOC single point with density of states (10 atoms, 147 k-points, 1,176-point k-mesh for the density of states): 80 s on 16 vCPUs (Intel Xeon).", "Together these used 52 vCPU-minutes."]}}